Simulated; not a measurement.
{"formula": "Ba2Mg4Zn3In", "space_group": "P-4m2", "property": "orbital make-up of the electronic states", "method": {"name": "r²SCAN, with Löwdin's projections of the states", "program": "our DFT code", "known_error": "In our tests on 61 crystals, our DFT code and VASP agreed within 0.05 eV on a centre and 1 point on a share nine times in ten, but another choice of orbitals often changes a share by 10 to 60% of itself, and typically moves a centre by 0.1 eV, or by 0.3 for an early metal's d and 0.7 for a metal's p."}, "notes": ["Our DFT code projects the states on free atoms' orbitals, made orthogonal by Löwdin's method, and our own script averages over energy, so counts and shares are approximate.", "A shell's centre is the mean energy of the middle 80% of its filled states, over all its element's atoms, and its marks are the means around their 10% and 90% points. Its count includes its share of the bonds, so a formally empty shell has one too.", "In our tests against measurement (in arXiv:1505.05245 and arXiv:2007.11150), r²SCAN put the d states of Zn and Cd 1.6 to 3.2 eV too high.", "Energies are from the Fermi level, and states are counted down to −17 eV. A shell may have gaps between its marks, so its centre is a mean and needn't be a level. Weight in a distant band can pull a mark far out, and the centre too.", "Densities of states are of both spins, and are converged to about 5%, except beside narrow peaks and in dips. Those at the Fermi level are averaged over about 0.1 eV, so beside a steep edge they take in its tail.", "The empty d shell of Ba is projected on for the shares, and not for the counts.", "The d shell of Ba is wide enough to take in part of the neighbours' states, so its weight at the Fermi level can be too high.", "These states are calculated without spin–orbit coupling, which would split Ba 5p and In 5p.", "The remaining notes are on the crystal's structure and ground state.", "r²SCAN can give a metal moments that are too large, or that the real one lacks, and can choose the wrong order."], "caution": "Some of these results are doubtful; see the notes after them.", "structure": {"cell": {"a": 4.968, "c": 11.033}, "sites": [["Ba", "2g", 0, 0.5, 0.2555], ["Mg", "1a", 0, 0, 0], ["Mg", "1b", 0.5, 0.5, 0], ["Mg", "2g", 0, 0.5, 0.6359], ["Zn", "1c", 0.5, 0.5, 0.5], ["Zn", "2g", 0, 0.5, 0.8855], ["In", "1d", 0, 0, 0.5]], "relaxed_in": "r²SCAN", "starting_structure": "a calculated one from the Alexandria database"}, "values": {"filled_shells": {"Ba 5p": {"electrons_per_atom": 6.0, "centre_eV": -13.83, "lower_mark_eV": -13.9, "upper_mark_eV": -13.8}, "Zn 3d": {"electrons_per_atom": 10.0, "centre_eV": -7.25, "lower_mark_eV": -7.3, "upper_mark_eV": -7.2}, "In 5s": {"electrons_per_atom": 1.7, "centre_eV": -5.29, "lower_mark_eV": -6.9, "upper_mark_eV": -2.3}, "In 5p": {"electrons_per_atom": 3.6, "centre_eV": -1.58, "lower_mark_eV": -4.6, "upper_mark_eV": -0.3}}, "states_at_the_fermi_level_per_eV_per_atom": 0.53, "mean_states_per_eV_per_atom_in_ranges_from_the_fermi_level": {"−1.5 to 0 eV": 0.53, "−0.3 to 0 eV": 0.61, "0 to 0.3 eV": 0.52, "0 to 1.5 eV": 0.46}, "shares_at_the_fermi_level_percent": {"Ba 5d": 41, "In 5p": 13, "In 5s": 1, "the rest": 45}, "states_at_the_fermi_level_per_eV_per_atom_of_its_element": {"Ba 5d": 1.08, "Zn 3d": 0.004, "In 5s": 0.04, "In 5p": 0.71}}, "ground_state": {"method": "r²SCAN", "program": "our DFT code", "energy_above_hull_meV_per_atom": 92, "magnetic_order": "ferromagnetic", "kind_of_order_is_decided_in_this_method": false}, "notes_on_the_results": {"notes": ["Within 1.5 eV of the Fermi level the density of states, per eV and atom and averaged over about 0.1 eV, is highest (0.76) at −0.40 eV. It stays above half of that from −1.48 to +0.97 eV. Within 1.5 eV of the Fermi level it is lowest (0.26) at the upper end of that range.", "The rest of the states lies in shells that aren't named, such as most elements' outer s, or in no orbital, as between the atoms. At the Fermi level it is so large that the named shells are a poor description. Most metals' empty p shells aren't projected on, so their neighbours' counts and shares take in part of that weight.", "The remaining notes are on the crystal's structure and ground state.", "The crystal's relaxation moved far from the starting structure.", "The magnetic order is undecided, since no order with opposed spins was tried."]}, "run_times": {"this_property": ["Our DFT code, r²SCAN single point with density of states, 4 runs (10 atoms, 1,014-point k-mesh for the density of states, spin-polarised): from 62 s (196 k-points) to 2.1 min (605 k-points) on 16 vCPUs (AMD EPYC), summing to 6.5 min.", "Of these, the runs added for the analysis of the shells (methods run: r²SCAN) used 49 vCPU-minutes.", "Of these, the runs added for the analysis of the Fermi level (methods run: r²SCAN) used 55 vCPU-minutes.", "A calculation may also rest on runs that weren't added for it."]}}